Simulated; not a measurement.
{"formula": "CaPdPb", "space_group": "P-62m", "property": "electric field gradients and quadrupole couplings", "method": {"name": "r²SCAN", "program": "our DFT code", "known_error": "In our tests on 74 crystals, 83 quadrupole couplings of various elements lay typically 10% from the measured ones, and within 25% four times in five, though small ones can be far off."}, "notes": ["The gradients are for atoms at rest. Vzz is the tensor's principal value of largest size. A coupling is the size of eQVzz/h, for the isotope's tabulated quadrupole moment Q (Stone, IAEA, INDC(NDS)-0833, 2021). A site's number counts its element's sites in the structure's order.", "Spin–orbit coupling is left out, which can move the gradients at and beside Pb. In our tests it moved some heavy elements' by next to nothing, and Bi's in Bi₂Se₃ by over half.", "We haven't compared a gradient at Pb with measurement, so the known error doesn't cover it.", "The remaining notes are on the crystal's structure and ground state.", "A real form can lie above another if it is made at high pressure or temperature. DFT can also misrank two forms, as r²SCAN puts rutile above anatase, and hcp Co above bcc."], "caution": "Some of these results are doubtful; see the notes after them.", "structure": {"cell": {"a": 7.925, "c": 3.842}, "sites": [["Ca", "3f", 0.3977, 0, 0], ["Pd", "1a", 0, 0, 0], ["Pd", "2d", "1/3", "2/3", 0.5], ["Pb", "3g", 0.7283, 0, 0.5]], "relaxed_in": "r²SCAN", "starting_structure": "a measured one from the Crystallography Open Database"}, "values": {"sites": {"Ca": {"Vzz_1e21_V_per_m2": 0.74, "asymmetry": 0.15, "Vzz_axis": "at right angles to c (towards a neighbouring Pd)", "isotope": "43Ca", "quadrupole_coupling_size_MHz": 0.733, "highest_NQR_line_MHz": 0.157}, "Pd1": {"Vzz_1e21_V_per_m2": 5.23, "asymmetry": 0.0, "isotope": "105Pd", "quadrupole_coupling_size_MHz": 83.5, "highest_NQR_line_MHz": 25.0}, "Pd2": {"Vzz_1e21_V_per_m2": 13.0, "asymmetry": 0.0, "isotope": "105Pd", "quadrupole_coupling_size_MHz": 207, "highest_NQR_line_MHz": 62.0}, "Pb": {"Vzz_1e21_V_per_m2": -27.6, "asymmetry": 0.35}}}, "ground_state": {"method": "r²SCAN", "program": "our DFT code", "energy_above_hull_meV_per_atom": 6, "magnetic_order": "none"}, "notes_on_the_results": {"notes": ["Among the atoms of Ca, Vzz lies along 3 different directions.", "The gradient at Pd1 and Pd2 is what is left of large parts that cancel. In our repeats of gradients over 0.3 × 10²¹ V/m² that passed our other checks, our DFT code's and VASP's sizes differed by over a quarter at 3 of 36 sites of Pd and 12 of 55 of Pt.", "At Pd1, Pd2 and Pb, a coarser mesh of k-points may change the gradient by up to a quarter, or by 0.04 × 10²¹ V/m² where it is small.", "The remaining notes are on the crystal's structure and ground state.", "The crystal lies 6 meV per atom above another structure of this formula, one from the Materials Project in space group Pnma."]}, "run_times": {"this_property": ["Our DFT code, r²SCAN single point with electric field gradients (9 atoms, 2,541 k-points): 25 s on 16 vCPUs (AMD EPYC).", "Our DFT code, r²SCAN single point with electric field gradients (9 atoms, 1,088 k-points): 50 s on 4 vCPUs (AMD EPYC).", "Together these used 10 vCPU-minutes."]}}